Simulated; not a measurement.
{"formula": "K3Re2NCl10", "space_group": "I4/mmm", "property": "a calculation that gave no result", "of": {"calculation": "a fit to the energies of spin orders", "settings": {"transition": "Néel"}}, "method": {"name": "a fit to the energies of spin orders, for the crystal as relaxed in r²SCAN+rVV10", "program": "The DFT code for the ground state"}, "notes": ["The remaining notes are on the crystal's structure and ground state.", "Without a U, the gap in r²SCAN+rVV10 of a compound with moments on an open d shell can be several times too narrow.", "With spin–orbit coupling a gap in r²SCAN+rVV10 is usually too narrow, so it needn't be nearer the real one than the gap without.", "The magnetic orders were compared without spin–orbit coupling, which is strong on Re, and can change which is lowest.", "r²SCAN+rVV10 can choose the wrong magnetic order, or give one to a crystal that really has none."], "caution": "The crystal's structure or ground state is in some doubt; see the notes after the results.", "structure": {"cell": {"a": 6.912, "c": 17.307}, "sites": [["K", "2a", 0, 0, 0], ["K", "4d", 0, 0.5, 0.25], ["Re", "4e", 0, 0, 0.3964], ["N", "2b", 0, 0, 0.5], ["Cl", "4e", 0, 0, 0.2546], ["Cl", "16m", 0.2402, 0.2402, 0.3872]], "relaxed_in": "r²SCAN+rVV10", "starting_structure": "a calculated one, made by putting other elements into a structure from the Materials Project or the Crystallography Open Database and relaxing it with the learned potential PET-OMat"}, "ground_state": {"method": "r²SCAN+rVV10", "program": "dft", "energy_above_hull_meV_per_atom": 2, "magnetic_order": "antiferromagnetic"}, "notes_on_the_results": {"notes": ["The calculation in r²SCAN+rVV10 gave no ordering temperature. The couplings were to be fitted to the energies of collinear orders. 10 runs were made, in cells of up to 32 atoms, of which 4 are left out, for moments that changed their sizes or directions. The k-meshes have 16 to 32 points. That leaves too few to fix the couplings, so there are no values. Spins that turn over or change size with their order don't follow a Heisenberg model.", "The remaining notes are on the crystal's structure and ground state.", "The ground state's band edges weren't searched for again with spin–orbit coupling, so its gap with that may be too wide."]}, "run_times": {"this_calculation": ["r²SCAN+rVV10 single point, 11 runs (32 atoms, 16 k-points, spin-polarised): 7 to 22 s each on 16 vCPUs, summing to 2.8 min.", "r²SCAN+rVV10 single point, 2 runs (16 atoms, 32 k-points, spin-polarised): 14 to 25 s each on 4 vCPUs (AMD EPYC).", "Together these used 47 vCPU-minutes."]}}